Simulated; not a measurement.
{"formula": "ZnTi3N2", "space_group": "P6_3/mmc", "property": "surface energy and work function", "of": {"face": "(1 0 -1 0)", "termination": "0.5 Zn (out of ZnTi), with Ti (out of TiN) at 0.87 Å, N (out of TiN) at 1.75 Å, Zn0.5Ti (out of ZnTi) at 2.62 Å and TiN at 3.49 Å beneath it as cut"}, "method": {"name": "r²SCAN on a slab", "program": "dft", "known_error": "In our r²SCAN tests, work functions were 0.2 eV too low on average and up to 0.7 (37 faces of 16 crystals), and five elements' mean surface energies within 21% of measurement; compounds' are untested."}, "notes": ["The surface stress is rough: in our test on one face of a metal, it went from 0.8 to 1.9 N/m with the mesh and the thickness.", "The cut isn't flat, but goes round some atoms.", "The cut breaks 36.8 Ti–Ti (2.89 to 3.02 Å), 14.7 Ti–N (2.03 to 2.15 Å), 7.4 Zn–Ti (2.80 Å) and 7.4 Zn–Zn (3.02 Å) bonds per nm², for the two new faces together.", "The slab is bare and stoichiometric. A learned potential (PET-OMat) chose its cut and starting positions, from which r²SCAN relaxed it. A reconstruction may have been missed, and no other thickness was tried."], "caution": "Some of these results are doubtful; see the notes after them.", "values": {"surface_energy_J_per_m2": 1.71, "work_function_eV": 3.34, "tensile_surface_stress_averaged_over_directions_N_per_m": 1.3, "outer_atoms_move_out_from_slab_middle_A": {"Zn": -1.22}}, "structure": {"cell": {"a": 3.024, "c": 17.977}, "sites": [["Zn", "2b", 0, 0, 0.25], ["Ti", "2a", 0, 0, 0], ["Ti", "4f", "1/3", "2/3", 0.1281], ["N", "4f", "1/3", "2/3", 0.5699]], "relaxed_in": "r²SCAN", "starting_structure": "a calculated one, made by putting other elements into a structure from the Materials Project or the Crystallography Open Database and relaxing it with the learned potential PET-OMat", "slab": {"atoms": 48, "thickness_A": 10.5, "surface_cell": {"a": 3.02, "b": 17.98, "gamma": 90.0}}}, "ground_state": {"method": "r²SCAN", "program": "dft", "energy_above_hull_meV_per_atom": 43, "magnetic_order": "none"}, "notes_on_the_results": {"notes": ["Relaxing moves Zn atoms by up to 1.2 Å, so the values are of a face that has rearranged, and may no longer end as it was cut."]}, "run_times": {"this_property": ["The learned potential PET-OMat, first guess at the structure, which DFT may not use (12 atoms): 11 s on 4 vCPUs (AMD EPYC).", "The learned potential PET-OMat, screening and relaxations of candidate slabs, 4 runs: from 38 s (at most 112 atoms, 1 face) to 4.0 min (at most 112 atoms, 13 faces) on 16 vCPUs, summing to 8.7 min.", "r²SCAN relaxation in a fixed cell, 2 runs (48 atoms, cell with vacuum): 5 s (36 k-points, 7 steps) and 7 s (24 k-points, 6 steps) on one H100 GPU.", "r²SCAN relaxation in a fixed cell (12 atoms, 144 k-points, cell with vacuum, 4 steps): 29 s on 4 vCPUs (Intel Xeon Platinum 8488C).", "r²SCAN single point, 6 runs: from 24 s (12 atoms, 1,296 k-points) to 7.7 min (48 atoms, 54 k-points, cell with vacuum) on 4 vCPUs, summing to 16 min.", "Together these used 3.4 vCPU-hours and 12 s of an H100.", "These runs were for 3 cuts of its faces together."]}}